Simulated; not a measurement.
{"formula": "BiZnF6", "space_group": "P-31c", "property": "surface energy and work function", "of": {"face": "(1 0 -1 0)", "termination": "ZnF2, with 2 F at 0.14 Å beneath it as cut"}, "method": {"name": "r²SCAN on a slab", "program": "dft", "known_error": "In our r²SCAN tests on four faces of Fe and Ni, work functions were 0.25 to 1.0 eV too low, and Fe's mean surface energy matched measurement; other magnets' are untested."}, "notes": ["The slab was started in the crystal's magnetic order, and no other was tried at the face.", "The surface stress is rough: in our test on one face of a metal, it went from 0.8 to 1.9 N/m with the mesh and the thickness.", "The cut breaks 7.8 Zn–F (2.00 Å) bonds per nm², for the two new faces together.", "The slab is bare and stoichiometric. A learned potential (PET-OMat) chose its cut and starting positions, from which r²SCAN relaxed it. A reconstruction may have been missed, and no other thickness was tried.", "The values leave out spin–orbit coupling.", "The remaining notes are on the crystal's structure and ground state.", "Without a U, r²SCAN can turn an insulating oxide or halide with moments into a metal.", "r²SCAN can give a metal moments that are too large, or that the real one lacks, and can choose the wrong order."], "caution": "The crystal's structure or ground state is in some doubt; see the notes after the results.", "structure": {"cell": {"a": 5.205, "c": 9.857}, "sites": [["Bi", "2b", 0, 0, 0], ["Zn", "2c", "1/3", "2/3", 0.25], ["F", "12i", 0.0352, 0.349, 0.1289]], "relaxed_in": "r²SCAN", "starting_structure": "a calculated one from the Alexandria database", "slab": {"atoms": 48, "thickness_A": 13.5, "surface_cell": {"a": 5.21, "b": 9.86, "gamma": 90.0}}}, "values": {"surface_energy_J_per_m2": 0.43, "work_function_eV": 8.11, "tensile_surface_stress_averaged_over_directions_N_per_m": -0.7, "outer_atoms_move_out_from_slab_middle_A": {"Zn": -0.83, "F": 0.05}}, "ground_state": {"method": "r²SCAN", "program": "dft", "energy_above_hull_meV_per_atom": 61, "magnetic_order": "ferromagnetic", "kind_of_order_is_decided_in_this_method": false}, "notes_on_the_results": {"notes": ["The remaining notes are on the crystal's structure and ground state.", "Another structure of this formula, one from the Materials Project in space group R-3, lies 8 meV per atom below the crystal.", "The magnetic order is undecided, since no order with opposed spins was tried.", "By the formula's charges, its Bi has a partly filled s shell, so in the real crystal those ions may split into two valences, and have no moments. In our tests the lowest forms of BaBiO₃, SrBiO₃ and BiO₂ had two Bi sites and no moments."]}, "run_times": {"this_property": ["The learned potential PET-OMat, first guess at the structure, which DFT may not use (16 atoms): 7 s on 4 vCPUs (AMD EPYC).", "The learned potential PET-OMat, screening and relaxations of candidate slabs, 3 runs (at most 96 atoms): from 2.1 min (1 face) to 9.5 min (14 faces) on 16 vCPUs, summing to 15 min.", "r²SCAN relaxation in a fixed cell, 4 runs (spin-polarised, cell with vacuum): from 67 s (32 atoms, 49 k-points, 8 steps) to 15 min (64 atoms, 28 k-points, 15 steps) on 16 vCPUs (Intel Xeon), summing to 27 min.", "r²SCAN single point, 12 runs (spin-polarised): from 39 s (16 atoms, 847 k-points) to 9.6 min (64 atoms, 66 k-points, cell with vacuum) on 16 vCPUs (Intel Xeon), summing to 47 min.", "Together these used 24 vCPU-hours.", "These runs were for 4 cuts of its faces together."]}}